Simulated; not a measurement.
{"formula": "NaBr", "space_group": "Fm-3m", "property": "the elastic constants, and the bulk, shear and Young's moduli", "method": {"name": "small strains, starting from the crystal as relaxed in BLYP", "program": "our DFT code", "run_in": "BLYP", "as_run": ["Our DFT code strained the relaxed crystal, in BLYP."], "in_general": "The cell is strained slightly along each independent direction, its atoms are relaxed, and the elastic constants are read from the stresses, in the ground state's own method and magnetic order. The moduli are Hill's means for a dense polycrystal at 0 K. They say how a perfect crystal gives at first, and nothing of when it yields or breaks. Our DFT code, VASP or ABINIT gives the forces and stresses, and our own scripts fit the constants to them. Outside our DFT code they also relax the atoms, and they correct VASP's stress for its cutoff."}, "notes": ["Our DFT code strained the relaxed crystal, in BLYP."], "values": {"bulk_modulus_in_GPa": 18, "shear_modulus_in_GPa": 10, "Young's_modulus_in_GPa": 26}, "structure": {"cell": {"a": 6.125}, "sites": [["Na", "4a", 0, 0, 0], ["Br", "4b", 0.5, 0.5, 0.5]], "relaxed_in": "BLYP", "starting_structure": "a measured one from the Crystallography Open Database"}, "notes_on_the_results": {"notes": ["Elastic constants in GPa (atoms relaxed under strains of about 1%): C₁₁ = 32.1, C₁₂ = 10.3, C₄₄ = 9.9.", "A polycrystal, by Hill's mean: bulk modulus 17.5 GPa, shear modulus 10.3 GPa, Young's modulus 25.8 GPa, Poisson's ratio 0.25."]}, "run_times": {"this_calculation": ["Our DFT code, BLYP relaxation in a fixed cell for the elastic constants, 2 runs (2 atoms, 7×7×7 k-mesh, 1 step): 1 s each on 4 vCPUs (Intel Xeon)."]}}